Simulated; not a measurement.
{"material": "amorphous SiO₂/largely crystalline HfO₂ with an oxide layer of 75% Sc and 25% Sm", "family": "dipole layers between amorphous silica and largely crystalline hafnia", "design": {"dopant": "Sm", "codopant": "Sc", "share": 75}, "added_cations_1e14_per_cm2": {"Sc": 5.44, "Sm": 1.81}, "method": "Learned potentials made this structure. NEP89 quenched the two films, and PET-MAD relaxed them, and then, with every mass set to 25 u, melted the middle of the stack at 5000 K, held it at 3200 K for 4.5 ps, cooled it to 1400 K in 9 ps and then to 100 K, and relaxed it. r²SCAN in our DFT code at 500 eV (PAW, Γ point, dipole correction) then relaxed it for up to 12 steps, towards 0.12 eV/Å. Atoms tagged 0 stayed where the potentials put them, and those tagged 2 moved as one body. The undoped stacks' and crystalline oxides' values were calculated beforehand in our DFT code, with the same PAW files. A threshold shift is the vacuum step of a blank, which is the same stack with a layer of HfO₂, less this stack's. The learned potential is poor for open 4f shells, so it melted Y in place of Sm, and only the DFT relaxation tells the two apart. There Sm is trivalent, with its 4f electrons held in the core, so their levels are left out of the gap.", "check_against_measurements": "This method missed its check: for six elements, differences between mean shifts were 0.32 V off, where 0.25 was allowed and predicting no change gives 0.44. That supports a large change's direction, and not its size. The other quantities are unchecked. Measured with Sc alone, in other stacks: −0.05 V for a whole film of its oxide, with fixed charge taken out (Adachi et al., ECS Transactions 11(4), 157, 2007). No measured shift was compared for Sm.", "limits": "There is no silicon channel, gate metal or fixed charge, and the layer was put at the interface by hand. The potentials have no explicit long-range electrostatics. PET-MAD's energies favour large dipoles more than r²SCAN's do, so it probably exaggerates differences between layers. The slab's free faces can set its gap. The melt's height is fixed by an assumed volume for each oxide, which the added thickness mostly repeats.", "note": "This is one small glass. Its step scatters from glass to glass by 0.6 to 1.2 V, depending on the layer, so only the mean of many is a prediction. A state's shares are as our DFT code divides it among the atoms, and another division would give other shares.", "caution": "Some of these results are doubtful; see the notes after them.", "zero_of_the_shifts": "The blank only adds HfO₂ to HfO₂, which should shift nothing, yet its vacuum step lies 0.26 ± 0.05 V from that of the stack with no layer, for an unknown cause. So the zero of these shifts is unsure by about that much, and those from the blank were mostly more negative than the measured ones. This layer's mean shift is negative from the blank and positive from the stack with no layer, so the calculation doesn't show which way it moves a threshold.", "threshold_shift_of_all_cells_V": {"mean": -0.193, "standard_error": 0.064, "cells": 128, "mean_from_the_stack_with_no_layer": 0.072}, "r2SCAN": {"vacuum_step_hafnia_less_silica_eV": -1.232, "slab_gap_eV": 4.357, "highest_filled_state_shares": {"O": 0.96, "Si": 0.0, "Hf": 0.04, "Sm": 0.0, "Sc": 0.0}, "lowest_empty_state_shares": {"O": 0.42, "Si": 0.0, "Hf": 0.53, "Sm": 0.01, "Sc": 0.04}, "threshold_shift_V": -0.445, "largest_force_left_eV_per_angstrom": 0.118, "dopants": {"Sc": {"effective_coordination_number": 4.68, "oxygen_bond_angstrom": 2.064, "share_of_its_oxygens_on_Si": 0.61, "share_of_its_oxygens_on_Hf": 0.35}, "Sm": {"effective_coordination_number": 5.22, "oxygen_bond_angstrom": 2.352, "share_of_its_oxygens_on_Si": 0.45, "share_of_its_oxygens_on_Hf": 0.55}}, "Si_O_Si_bridges": 40, "oxygens_on_one_Si": 16, "O_O_bonds": 0}, "structure_from_the_learned_potentials": {"cell_angstrom": [10.5, 10.5, 29.0], "elements": "O O O O Si O O Si Si Si O O Si O O O O Si Si O O O O O Si Si O Si O O O O O Si Si Si O Si Si Si Si O O O O O O Si O O O O O O O O O O Si Si Si O O Si O O Si O O O Si O O O Hf O O Hf O O O Hf O O Hf O Hf Hf O O O O Hf Hf Hf O O O Hf Hf O O O O O O O Hf Hf Hf Hf O O Hf Hf O O O O Hf O O Hf Hf O Hf O Hf O O O Hf O O O O O O Hf O O O O O O Sm O O O O O Sc O O Sc Sc Sc Sc O Sc O O Sm O", "tags": "01001011111001110110111010011010100000000111001001101010000100000110111021211212122221222112111221122222221111111222111112112112121212122222121111111111111111111111", "positions_angstrom": [[6.782, 2.084, 7.544], [0.791, 5.797, 10.726], [2.41, 1.189, 8.341], [6.141, 0.869, 5.304], [0.928, 5.24, 12.273], [6.708, 7.78, 6.572], [4.834, 8.296, 11.758], [0.553, 2.583, 11.436], [10.223, 4.984, 9.805], [4.279, 6.886, 16.103], [5.013, 2.586, 14.615], [4.824, 8.987, 5.425], [7.979, 6.825, 6.991], [7.058, 3.371, 11.161], [4.428, 6.196, 10.006], [10.266, 3.44, 10.259], [10.348, 5.186, 8.226], [2.399, 0.448, 9.847], [8.266, 7.219, 9.865], [9.706, 1.882, 7.946], [1.447, 1.397, 10.768], [3.6, 5.444, 15.742], [8.746, 5.659, 10.209], [5.014, 4.557, 7.741], [3.923, 9.636, 12.124], [10.426, 5.354, 6.61], [1.465, 5.712, 6.159], [5.374, 1.561, 13.402], [2.024, 9.416, 9.428], [2.702, 5.34, 8.436], [10.002, 2.152, 12.625], [10.083, 3.88, 6.054], [1.887, 0.561, 15.899], [9.359, 0.531, 8.781], [7.016, 2.098, 5.931], [4.957, 0.007, 6.032], [5.346, 5.989, 5.482], [6.513, 0.741, 8.401], [1.21, 9.049, 8.064], [5.143, 7.518, 6.092], [9.977, 2.309, 6.4], [6.731, 7.139, 10.347], [8.102, 9.798, 12.723], [1.52, 3.71, 12.146], [9.336, 6.486, 6.115], [7.905, 10.429, 8.42], [3.678, 0.1, 10.826], [2.366, 6.455, 7.309], [0.948, 1.643, 6.065], [4.896, 10.449, 13.256], [6.061, 1.319, 9.864], [7.331, 5.355, 7.18], [7.836, 7.295, 13.007], [8.602, 1.874, 5.591], [4.478, 3.582, 9.95], [1.222, 7.476, 7.855], [6.362, 3.542, 5.531], [3.753, 7.246, 6.955], [2.174, 0.802, 6.745], [5.337, 6.852, 11.173], [5.979, 4.816, 6.461], [10.334, 9.829, 8.34], [5.356, 10.391, 7.63], [4.13, 4.898, 9.057], [1.809, 9.721, 6.717], [10.31, 8.359, 13.134], [5.655, 2.706, 10.684], [3.577, 0.885, 5.925], [9.251, 0.852, 10.346], [5.633, 5.756, 12.343], [8.899, 8.397, 12.418], [8.545, 7.534, 8.31], [7.634, 5.528, 21.869], [7.439, 4.326, 13.93], [2.382, 6.647, 22.166], [4.655, 6.787, 17.703], [0.64, 6.646, 17.881], [9.384, 1.395, 22.167], [9.418, 6.864, 20.124], [7.632, 8.054, 21.677], [9.459, 5.717, 15.674], [4.132, 4.063, 23.266], [4.124, 2.807, 21.683], [5.882, 8.02, 23.629], [2.382, 1.398, 22.167], [1.278, 9.686, 18.8], [5.884, 6.646, 22.161], [4.131, 9.312, 23.264], [2.385, 5.213, 23.696], [2.406, 1.584, 20.047], [9.089, 8.226, 10.792], [0.629, 8.053, 21.68], [9.417, 4.156, 14.538], [0.386, 1.873, 16.101], [5.391, 0.439, 18.15], [5.885, 5.211, 23.69], [0.63, 2.804, 21.685], [9.98, 0.627, 17.441], [7.74, 7.82, 19.501], [5.883, 1.396, 22.166], [9.383, 2.768, 23.638], [2.38, 8.02, 23.635], [5.882, 10.46, 23.692], [2.383, 10.462, 23.694], [4.132, 0.281, 21.874], [7.632, 2.804, 21.682], [5.774, 1.377, 19.985], [8.209, 10.201, 17.341], [7.54, 2.695, 19.535], [0.625, 1.22, 19.201], [4.195, 7.75, 19.416], [2.986, 4.433, 18.806], [6.298, 4.147, 16.302], [0.632, 9.309, 23.264], [7.633, 9.308, 23.263], [9.383, 10.458, 23.694], [6.895, 9.514, 18.789], [0.946, 2.682, 17.843], [9.348, 8.742, 18.418], [9.507, 7.354, 16.678], [6.313, 0.048, 16.22], [7.633, 0.279, 21.876], [2.099, 9.432, 16.877], [3.992, 2.967, 19.503], [9.382, 8.017, 23.632], [0.561, 7.85, 19.491], [0.655, 8.454, 15.927], [7.634, 4.062, 23.262], [5.946, 6.917, 19.996], [9.382, 5.211, 23.692], [3.966, 9.422, 18.336], [0.633, 4.06, 23.269], [4.19, 1.899, 17.814], [5.882, 2.771, 23.634], [8.224, 4.182, 18.573], [0.633, 0.277, 21.874], [0.635, 5.526, 21.876], [2.381, 2.771, 23.639], [9.385, 6.645, 22.162], [4.124, 8.056, 21.68], [7.28, 1.576, 17.804], [4.132, 5.53, 21.875], [3.284, 8.154, 15.828], [2.412, 7.101, 19.96], [9.83, 5.036, 12.764], [6.679, 8.922, 14.343], [5.598, 6.981, 15.147], [7.76, 6.811, 17.779], [4.888, 2.238, 12.036], [8.346, 8.861, 15.837], [5.812, 3.908, 19.413], [6.858, 2.242, 15.719], [0.786, 3.674, 15.348], [2.617, 9.205, 12.897], [8.343, 1.238, 12.025], [5.459, 4.769, 14.614], [1.497, 8.009, 13.934], [6.594, 5.143, 17.997], [8.945, 2.346, 15.475], [7.614, 5.196, 12.148], [9.326, 1.526, 20.014], [1.745, 6.169, 13.263], [1.815, 4.784, 17.122], [6.972, 1.401, 13.67]]}, "structure_after_r2SCAN": {"cell_angstrom": [10.5, 10.5, 29.0], "elements": "O O O O Si O O Si Si Si O O Si O O O O Si Si O O O O O Si Si O Si O O O O O Si Si Si O Si Si Si Si O O O O O O Si O O O O O O O O O O Si Si Si O O Si O O Si O O O Si O O O Hf O O Hf O O O Hf O O Hf O Hf Hf O O O O Hf Hf Hf O O O Hf Hf O O O O O O O Hf Hf Hf Hf O O Hf Hf O O O O Hf O O Hf Hf O Hf O Hf O O O Hf O O O O O O Hf O O O O O O Sm O O O O O Sc O O Sc Sc Sc Sc O Sc O O Sm O", "tags": "01001011111001110110111010011010100000000111001001101010000100000110111021211212122221222112111221122222221111111222111112112112121212122222121111111111111111111111", "positions_angstrom": [[6.782, 2.084, 7.544], [1.037, 5.785, 10.612], [2.41, 1.189, 8.341], [6.141, 0.869, 5.304], [1.262, 5.214, 12.143], [6.708, 7.78, 6.572], [4.988, 8.254, 11.712], [0.795, 2.594, 11.375], [10.391, 4.978, 9.796], [4.499, 6.67, 15.874], [5.249, 2.436, 14.522], [4.824, 8.987, 5.425], [7.979, 6.825, 6.991], [6.927, 3.7, 10.795], [4.482, 6.162, 10.018], [10.454, 3.421, 10.221], [10.348, 5.186, 8.226], [2.491, 0.402, 9.804], [8.365, 7.182, 9.86], [9.706, 1.882, 7.946], [1.568, 1.304, 10.782], [3.851, 5.235, 15.461], [8.947, 5.674, 10.241], [5.014, 4.557, 7.741], [4.071, 9.612, 11.992], [10.426, 5.354, 6.61], [1.465, 5.712, 6.159], [5.547, 1.508, 13.231], [2.059, 9.386, 9.409], [2.702, 5.34, 8.436], [10.282, 2.192, 12.613], [10.083, 3.88, 6.054], [2.18, 0.346, 15.663], [9.359, 0.531, 8.781], [7.016, 2.098, 5.931], [4.957, 0.007, 6.032], [5.346, 5.989, 5.482], [6.513, 0.741, 8.401], [1.21, 9.049, 8.064], [5.143, 7.518, 6.092], [9.977, 2.309, 6.4], [6.844, 6.99, 10.366], [8.532, 9.631, 12.865], [1.851, 3.685, 11.969], [9.336, 6.486, 6.115], [7.905, 10.429, 8.42], [3.838, 0.052, 10.679], [2.366, 6.455, 7.309], [0.948, 1.643, 6.065], [5.059, 10.424, 13.079], [6.066, 1.352, 9.834], [7.331, 5.355, 7.18], [8.038, 7.137, 12.882], [8.602, 1.874, 5.591], [4.331, 3.517, 9.879], [1.222, 7.476, 7.855], [6.362, 3.542, 5.531], [3.753, 7.246, 6.955], [2.174, 0.802, 6.745], [5.428, 6.772, 11.172], [5.979, 4.816, 6.461], [10.334, 9.829, 8.34], [5.356, 10.391, 7.63], [4.13, 4.898, 9.057], [1.809, 9.721, 6.717], [10.604, 7.977, 12.974], [5.64, 2.781, 10.549], [3.577, 0.885, 5.925], [9.31, 0.84, 10.35], [5.718, 5.719, 12.372], [9.164, 8.199, 12.38], [8.545, 7.534, 8.31], [7.893, 5.286, 21.588], [7.698, 4.14, 13.698], [2.641, 6.405, 21.885], [4.814, 6.55, 17.474], [0.892, 6.505, 17.645], [9.643, 1.153, 21.886], [9.672, 6.647, 19.85], [7.89, 7.812, 21.396], [9.839, 5.462, 15.498], [4.391, 3.821, 22.985], [4.383, 2.564, 21.402], [6.141, 7.777, 23.348], [2.64, 1.156, 21.886], [1.538, 9.502, 18.563], [6.143, 6.403, 21.88], [4.39, 9.07, 22.983], [2.644, 4.971, 23.415], [2.665, 1.364, 19.768], [9.172, 8.246, 10.733], [0.888, 7.811, 21.399], [9.694, 3.94, 14.27], [0.652, 1.638, 15.819], [5.643, 0.217, 17.893], [6.144, 4.969, 23.409], [0.889, 2.562, 21.404], [10.262, 0.396, 17.17], [7.998, 7.623, 19.24], [6.142, 1.154, 21.885], [9.642, 2.526, 23.357], [2.639, 7.778, 23.354], [6.141, 10.218, 23.412], [2.642, 10.22, 23.413], [4.391, 0.039, 21.593], [7.891, 2.561, 21.401], [6.039, 1.134, 19.716], [8.482, 10.004, 17.111], [7.794, 2.481, 19.272], [0.877, 1.019, 18.933], [4.444, 7.547, 19.171], [3.21, 4.206, 18.593], [6.582, 3.996, 16.086], [0.891, 9.067, 22.984], [7.892, 9.066, 22.982], [9.642, 10.216, 23.413], [7.142, 9.306, 18.535], [1.177, 2.457, 17.561], [9.601, 8.563, 18.204], [9.771, 7.139, 16.433], [6.551, -0.156, 15.992], [7.892, 0.037, 21.595], [2.37, 9.245, 16.669], [4.24, 2.742, 19.23], [9.64, 7.775, 23.351], [0.804, 7.675, 19.25], [0.922, 8.272, 15.716], [7.893, 3.82, 22.981], [6.206, 6.679, 19.709], [9.64, 4.969, 23.411], [4.214, 9.204, 18.064], [0.892, 3.818, 22.988], [4.464, 1.692, 17.538], [6.14, 2.529, 23.353], [8.491, 3.976, 18.34], [0.892, 0.035, 21.594], [0.893, 5.284, 21.595], [2.64, 2.528, 23.358], [9.643, 6.402, 21.882], [4.383, 7.814, 21.399], [7.542, 1.379, 17.539], [4.39, 5.288, 21.594], [3.539, 7.954, 15.554], [2.664, 6.904, 19.688], [10.194, 4.996, 12.654], [6.788, 8.754, 14.218], [5.87, 6.755, 15.016], [8.032, 6.605, 17.529], [5.011, 2.322, 11.974], [8.597, 8.65, 15.646], [6.068, 3.676, 19.162], [7.122, 2.121, 15.535], [1.055, 3.409, 15.041], [2.745, 9.236, 12.752], [8.739, 0.98, 12.174], [5.66, 4.598, 14.404], [1.821, 7.876, 13.795], [6.856, 4.954, 17.795], [9.187, 2.106, 15.211], [7.709, 5.146, 11.984], [9.569, 1.282, 19.735], [2.193, 6.088, 13.081], [1.997, 4.602, 16.853], [7.153, 1.333, 13.394]]}, "notes_on_the_results": {"known_limit": "Where our DFT code holds a lanthanide's 4f shell in the core, it uses pslibrary's PAW files with an added f projector. That projector was set by agreement with VASP, so a repeat in VASP isn't wholly independent. "}, "run_times": ["melt and quench of 2 cells with the learned potential PET-MAD, 64 runs (164 atoms): 2,531 to 5,647 s each on 4 vCPUs (AMD EPYC, Intel Xeon).", "r²SCAN relaxation in our DFT code, 128 runs (164 atoms): 131 to 772 s each on 16 vCPUs (AMD EPYC, Intel Xeon).", "HSE06 single point in our DFT code, 4 runs (164 atoms): 539 to 1,003 s each on 16 vCPUs (AMD EPYC, Intel Xeon)."]}